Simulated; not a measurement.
{"fragment": "Al(CH3)3Br", "formula": "AlC3H9Br", "covered_by": "C*, 12 in the cell, or 8.6 a nm²", "face": "Al₃Ta(110)", "about": "Part of a network of reactions for the thermal atomic layer deposition of Al3Ta on itself. The slab was cut from the crystal at rev-vdW-DF2's lattice (a = 3.846, c = 8.550 Å), and is 8.1 Å thick, with its lowest 57% of atoms held and Al outermost. In rev-vdW-DF2 it had the lowest surface energy of 23 endings of 9 low-index faces that aren't polar, each in its smallest cell, at chemical potentials midway between those of the film's equilibria with its two neighbouring solids. In rev-vdW-DF2's tests of this slab with Cl, CO and an adatom, a finer k-mesh than the energies' moved an energy of adsorption by up to 0.01 eV (0.7%), a wider cell (where the site was the same) by 0.01 eV (0.6%), and more held layers by 0.04 eV (2.3%), where the percentages are of those energies' mean size.", "method": "Plane-wave PAW DFT in our DFT code. rev-vdW-DF2 made the structures and vibrations, from starts that learned potentials proposed, and r²SCAN+rVV10, optB88-vdW and RPBE are single points on those structures. optB88-vdW is close kin to rev-vdW-DF2, so their agreement shows little. RPBE has no dispersion, so it binds large fragments too weakly, to the slab and to each other. A star marks what is adsorbed. Energies are electronic, with no zero-point energy unless they say so. PET-MAD ran with D3 dispersion. The slab is Al66Ta18, with its lowest 48 atoms held, in a cell of 1.40 nm² by 27.5 Å, with a dipole correction. Its k-mesh is 2×2 shifted for structures and 3×3 for energies, which are extrapolated from a Gaussian smearing of 0.2 eV. Each energy had a search for lower electronic states. rev-vdW-DF2's also tested for a magnet, and the other methods have spin only where it found one. In a bond or a structure the slab's atoms are marked (s) and the layer's (l), and z is from the slab's highest atom under the layer alone. Atoms count as bonded within 1.22 times the sum of their covalent radii plus 0.1 Å, and hollows of different stacking aren't told apart. Wavenumbers are with the slab held still, so by the reduced mass the stretch of a bond to one of its atoms is too low, by up to about half where that atom is much the lighter. The layer is held still too, so the stretch of a heavy atom's bond to one of its light atoms can be several times too low. The layer's copies are spectators, and whatever the equation names is added to them. Every structure has that same count, which stay whole on the slab but are arranged anew, and its energy is taken against the layer alone, as its own search arranged it, which needn't be the lowest way. What is added can squeeze the spectators into the rest of a small cell, which can cost more than on a wide face at this coverage. Only a metal atom that is added, bare or in a complex, may bond to spectators, and not if one of its ligands is their like. Any other bond to one counts as another species, and so as another step. Whether such a layer would form, or last at a process's temperature, isn't tested here.", "the_layer_alone_in_rev-vdW-DF2": {"copies_by_their_bonds": {"C to 4 Al and 1 Ta": 6, "C to 3 Al and 1 Ta": 3, "C to 4 Al and 2 Ta": 1, "C to 5 Al and 2 Ta": 1, "C to 5 Al and 1 Ta": 1}, "copies_under_a_slab_atom": 8, "it_rebuilds_the_face": "It moves atoms of the slab by up to about 1.7 Å."}, "known_errors": ["Against 9 binding energies of H, O and small molecules on Ru, Rh and Ir, derived from measurements, the mean absolute error was 0.33 eV (29% of the mean size) in rev-vdW-DF2, 0.49 (43%) in r²SCAN+rVV10, 0.33 (29%) in optB88-vdW and 0.29 (25%) in RPBE. In rev-vdW-DF2, all of them were too strong. RPBE's error is mostly that of NH₃ and two alkanes, which it binds too weakly or not at all. In rev-vdW-DF2, 7 differences between them of over 0.2 eV (0.61 on average) were 25% off, and 100% had the right sign. So rev-vdW-DF2 missed our pass mark (0.2 eV and 25%, with differences under 50% off and 85% right in sign). Trends between faces are barely tested. No measured case had a halogen, a precursor or a large ligand, or was on Mo or a compound.", "In all 26 whole reactions that were checked against tabulated enthalpies (of metal halides, carbonyls and RuO₄), all four methods put the way from the gaseous precursor to the film too far uphill, by a mean 1.6 to 1.9 eV a molecule (47% to 57% of the mean size). Their spread doesn't show this error, and how it's shared among the steps is unknown.", "That check is of clean faces. Among spectators only two values were checked, water's binding among O on Ru and CO's barrier to burning among O on Rh (with 0.44 of a layer, against the measured 0.5), and the mean absolute error was 0.18 eV (20% of the mean size) in rev-vdW-DF2, 0.33 (37%) in r²SCAN+rVV10, 0.18 (21%) in optB88-vdW and 0.27 (30%) in RPBE. These are too few for a pass.", "A lower arrangement may exist. A fragment that is no step's reactant has seldom had such a start.", "Of 161 random states and tops on covered faces, a search twice as long from another seed found one lower by over 0.1 eV for 29 (18%), by 1.12 eV at most, and only a higher one for 25. It found one for 1 of the 2 that had none.", "In 14 random cases with no spin in the narrower cells, VASP's r²SCAN+rVV10 gave the saddles' heights over their two ends within 0.008 eV of this program's on average (1.0% of their mean size), and 0.04 eV at worst."], "search": "The learned potential PET-MAD relaxed 124 starts, and then 64 changes to the lowest. Some were set aside, as two spectators came within bonding distance (62 starts); it broke up (11 starts); one of the slab's atoms left its site (4 starts). Another learned potential relaxed the lowest again. DFT relaxed 3 of the proposed structures.", "reaction": "Al(solid) + HBr(g) + 3 CH4(g) → Al(CH3)3Br* + 2 H2(g)", "its_energy_eV": {"covered": {"rev-vdW-DF2": -1.31, "r²SCAN+rVV10": -1.5, "optB88-vdW": -1.66, "RPBE": -0.29, "range": "1.37 eV, 115% of their mean size (0.35 eV without RPBE)", "signs": "agree"}, "clean": {"rev-vdW-DF2": -0.45, "r²SCAN+rVV10": -0.37, "optB88-vdW": -0.8, "RPBE": 0.61}}, "rise_from_the_clean_face_eV": {"rev-vdW-DF2": -0.86, "r²SCAN+rVV10": -1.13, "optB88-vdW": -0.86, "RPBE": -0.89, "range": "0.27 eV, 29% of their mean size (0.27 eV without RPBE)", "signs": "agree"}, "in_rev-vdW-DF2": {"bonded": "Br to 1 Al; C to 1 Al", "bonded_on_the_clean_face": "Br to 1 Al", "bonds_to_the_slab_Å": {"Br2–Al(s)": [2.56], "C7–Al(s)": [2.04]}, "own_bonds_Å": {"Al1–Br2": 2.49, "Al1–C3": 1.95, "Al1–C7": 2.26, "Al1–C11": 1.95}, "bader_charge_e": "not given, as its basins were doubtful", "work_function_eV": {"the_layer_alone": 4.09, "with_it": 3.96}, "to_the_nearest_spectators_Å": ["C7–C(l) 3.34", "C7–C(l) 3.45", "Br2–C(l) 3.49"], "structure_Å": "Al1 0.00 0.00 3.11; Br2 -2.11 -0.39 1.85; C3 -0.11 1.77 3.93; H4 -0.84 1.79 4.76; H5 0.86 2.08 4.35; H6 -0.42 2.54 3.21; C7 1.20 0.19 1.21; H8 0.84 -0.85 1.31; H9 0.48 1.02 1.24; H10 2.17 0.40 1.68; C11 0.52 -1.68 3.97; H12 1.54 -1.62 4.38; H13 0.49 -2.53 3.27; H14 -0.15 -1.92 4.81; Al(s) -1.46 -1.06 -0.54; Al(s) 1.28 0.12 -0.83; C(l) -0.58 0.38 -1.61; C(l) 2.28 -1.32 -1.70; C(l) -3.23 -1.72 -1.17"}, "doubts": ["Some of these results are doubtful; see the notes after them."], "notes_on_the_results": {"doubts": ["Al(CH3)3Br*, with the layer, moves an atom of the slab by about 1.84 Å, so it doesn't simply lie on the face as that was cut."]}, "run_times": ["a search for a fragment's layers with the learned potential PET-MAD (102 atoms): 2,537 s on 16 vCPUs (AMD EPYC).", "anneals by molecular dynamics, and relaxations with a learned potential, and not DFT (96 atoms): 113 s on one shared H100.", "relaxations with a learned potential, and not DFT, 2 runs (96 to 110 atoms): 2 s each on one shared H100.", "rev-vdW-DF2 relaxation of a slab in our DFT code, 8 runs (96 to 110 atoms): 88 to 439 s each on 16 vCPUs (AMD EPYC, Intel Xeon).", "rev-vdW-DF2 single point on a slab in our DFT code, with a search for lower electronic states, 6 runs (96 to 110 atoms): 36 to 601 s each on 16 vCPUs (AMD EPYC, Intel Xeon).", "a search for a fragment's poses with the learned potential PET-MAD (98 atoms): 306 s on 16 vCPUs (AMD EPYC).", "a search for a fragment's poses among spectators with the learned potential PET-MAD (110 atoms): 966 s on 16 vCPUs (AMD EPYC).", "r²SCAN+rVV10 single point on a slab in our DFT code, with a search for lower electronic states, 3 runs (96 to 110 atoms): 171 to 504 s each on 16 vCPUs (AMD EPYC, Intel Xeon).", "optB88-vdW single point on a slab in our DFT code, with a search for lower electronic states, 3 runs (96 to 110 atoms): 54 to 126 s each on 16 vCPUs (AMD EPYC, Intel Xeon).", "RPBE single point on a slab in our DFT code, with a search for lower electronic states, 3 runs (96 to 110 atoms): 60 to 107 s each on 16 vCPUs (AMD EPYC, Intel Xeon).", "rev-vdW-DF2 force constants of an adsorbate by finite differences in our DFT code, 3 runs (110 atoms): 492 to 665 s each on 16 vCPUs (AMD EPYC)."]}